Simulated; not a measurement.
{"formula": "GaF3", "space_group": "Fd-3m", "property": "band gap under pressure", "method": {"name": "r²SCAN, from cells of slightly less and more volume with the shape and atoms relaxed, at 0 K", "program": "dft", "known_error": "In our tests of r²SCAN on nine mostly stiff crystals without moments, the gap's dE/d ln V was on average 1.0 eV from the measured one and its dE/dP 7 meV per GPa, though a soft crystal's error per GPa can be many times that."}, "notes": ["The remaining notes are on the crystal's structure and ground state.", "The gap of a halide in r²SCAN is typically 25 to 35% too narrow, by our tests."], "values": {"gap_slope_with_pressure_meV_per_GPa": 118, "gap_slope_with_log_volume_eV": -8.29, "least_direct_gap_slope_with_log_volume_eV": -7.67, "hydrostatic_bulk_modulus_GPa": 70.2}, "measured": ["Measured on GaF3 (R-3c): bulk modulus 28 GPa (powder, angle-dispersive X-ray diffraction up to 10 GPa)."], "structure": {"origin_choice": 2, "cell": {"a": 10.056}, "sites": [["Ga", "16c", 0, 0, 0], ["F", "48f", 0.3135, 0.125, 0.125]], "relaxed_in": "r²SCAN", "starting_structure": "a calculated one from the Open Quantum Materials Database"}, "ground_state": {"method": "r²SCAN", "program": "dft", "energy_above_hull_meV_per_atom": 17, "band_gap_eV": 6.45, "magnetic_order": "none"}, "notes_on_the_results": {"notes": ["With 2% less and more volume (steps of 0.02 in ln V), and the shape and atoms relaxed, the pressure changes by +1.45 and −1.36 GPa, which is a bulk modulus of 70.2 GPa.", "The r²SCAN gap changes by +162 meV when squeezed and by −170 meV when stretched, so dE/d ln V is −8.29 eV and dE/dP is 118.1 meV per GPa.", "The least direct gap changes by +148 meV when squeezed and by −159 meV when stretched, so its dE/d ln V is −7.67 eV and its dE/dP is 109.3 meV per GPa.", "The remaining notes are on the crystal's structure and ground state.", "The crystal lies 17 meV per atom above another structure of this formula, a measured one (COD 8100893) in space group R-3c."]}, "run_times": {"this_property": ["r²SCAN relaxation in a fixed cell, 3 runs (16 atoms, 6×6×6 k-mesh): from 4 s (1 step) to 9 s (3 steps) on 16 vCPUs, summing to 21 s.", "r²SCAN single point with band energies, 3 runs (16 atoms, 4×4×4 k-mesh, bands at 10 k-points): 8 to 10 s each on 4 vCPUs (Intel Xeon), summing to 27 s.", "Together these used 7.4 vCPU-minutes."]}}